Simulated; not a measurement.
{"formula": "TiGeTe6", "space_group": "C2/m", "property": "vacancy", "of": {"defect": "Ge vacancy", "charge": 0}, "method": {"name": "r²SCAN+rVV10 supercell, relaxed in a fixed cell", "program": "dft", "known_error": "In 25 pure metals the vacancy's energy was 0.3 eV from the measured one on average and up to 1.1 eV off, and five vacancies other than O's in compounds with a gap were 0.2 to 1.1 eV too low; no alloy or metallic compound was checked, and of magnetic compounds only two oxides, whose O vacancies were 0.3 and 0.9 eV too high."}, "notes": ["It is in a supercell of 80 atoms that repeats every 12.1 Å.", "In the compound the chemical potential of Ge is at most its element's, and wherever it is lower, the vacancy costs less by as much.", "Only the neutral defect was calculated, though in a crystal with a gap a charged one may cost less.", "The values leave out spin–orbit coupling."], "caution": "Some of these results are doubtful; see the notes after them.", "structure": {"cell": {"a": 14.289, "b": 3.916, "c": 17.631, "beta": 104.96}, "sites": [["Ti", "4i", 0.2357, 0, 0.2598], ["Ge", "4i", 0.2203, 0, 0.4066], ["Te", "4i", 0.0893, 0, 0.1163], ["Te", "4i", 0.1281, 0, 0.6545], ["Te", "4i", 0.1831, 0, 0.8202], ["Te", "4i", 0.3456, 0, 0.9812], ["Te", "4i", 0.3746, 0, 0.5361], ["Te", "4i", 0.4149, 0, 0.7459]], "relaxed_in": "r²SCAN+rVV10", "starting_structure": "a calculated one from the Materials Project"}, "values": {"formation_energy_with_its_atom_put_in_its_element_eV": 1.43, "element_as": "Ge (space group Fd-3m)", "change_of_net_moment_muB": 0.0}, "ground_state": {"method": "r²SCAN+rVV10", "program": "dft", "energy_above_hull_meV_per_atom": 0, "magnetic_order": "none"}, "notes_on_the_results": {"notes": ["With no atom moved, it would take 1.65 eV in a run without spin, and perhaps far less with spin. In the unrelaxed cell, electrons or holes crowd the bands, for which our own rough estimate has taken 0.16 eV off. Without such corrections, relaxing gains 0.38 eV.", "Relaxing moves the nearest atoms: 1 Ti by 0.03 Å outwards; 3 Te by between 0.12 Å inwards and 0.51 Å outwards. The only distance that shortens by 0.4 Å or more, to under 3.6 Å, is Te–Te, from 3.59 to 2.93 Å.", "The crystal's gap in r²SCAN+rVV10 is 0.38 eV, and the vacancy leaves 2.0 empty states in it, about 0.1 eV above the valence band. Its filled levels lie in the valence band or near it, so any electrons that it frees lie that low, which doesn't rule out a deep donor.", "A learned potential (PET-OMat) gave DFT its first guess, and found no other low minimum by pushing the atoms around this vacancy. From the undistorted crystal, DFT reached the same energy.", "The remaining notes are on the crystal's structure and ground state.", "In r²SCAN+rVV10, a gap as narrow as this crystal's is often half the real one, or less."]}, "run_times": {"this_property": ["The learned potential PET-OMat, relaxations of a supercell with a vacancy (79 atoms, 1 defect position): 43 s on 16 vCPUs (Intel Xeon).", "r²SCAN+rVV10 relaxation in a fixed cell, 3 runs (9 k-points): from 2.1 min (80 atoms, 7 steps) to 3.8 min (79 atoms, 10 steps) on 16 vCPUs (Intel Xeon), summing to 8.1 min.", "r²SCAN+rVV10 single point, 7 runs: from 6 s (16 atoms, 90 k-points) to 2.5 min (79 atoms, 9 k-points, spin-polarised) on 16 vCPUs, summing to 9.8 min.", "r²SCAN+rVV10 single point (16 atoms, 45 k-points): 16 s on 4 vCPUs (AMD EPYC).", "Together these used 5.0 vCPU-hours.", "Its runs, timed or not, include those on the perfect crystal, but not any shared ones behind its element's energy."]}}